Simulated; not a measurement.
{"formula": "Na4TeO5", "space_group": "P-1", "property": "Seebeck coefficient against doping and temperature", "of": {"carriers": "electrons"}, "method": {"name": "Boltzmann equation at a constant relaxation time, on r²SCAN's bands with spin–orbit coupling", "program": "The DFT code and BoltzTraP2 26.3.1", "known_error": "In our only tests with gaps over 1 eV in r²SCAN, on three oxides and TiCoSb, whose gaps reach 2.2 eV, it fell short of all 14 measured coefficients, typically by a third."}, "notes": ["BoltzTraP2 interpolated the bands from 202 k-points that symmetry leaves distinct, and misses further points near the edges by about 1 meV.", "Each mass is that of one parabolic band with as many electrons and the same conductivity or Seebeck coefficient.", "The values without an axis are for grains of all orientations side by side. In so low a symmetry the axes are the conductivity's principal ones, which are found anew at each doping and temperature.", "While one sign of carrier conducts, the coefficient depends on how the relaxation time changes with energy, and not on its length. The second set of values has scattering in proportion to the density of states, which in doped crystals missed measurements by more, nearly always falling short, and sometimes had the wrong sign.", "The highest power factor is sought among the dopings of 10¹⁷ to 10²¹ per cm³ that give the coefficient the carriers' own sign, and leave the Fermi level within 0.5 eV of the gap.", "Doping only moves the Fermi level in the static crystal's bands, which is crude at 10²¹ per cm³. Phonon drag and polarons are left out, and whether the crystal can be so doped or so heated isn't calculated.", "The remaining notes are on the crystal's structure and ground state.", "The gap in r²SCAN is typically 20 to 30% too narrow, by our tests."], "caution": "Some of these results are doubtful; see the notes after them.", "values": {"net_doping_per_cm3": [1e+18, 1e+19, 1e+20, 1e+21], "seebeck_coefficient_microvolt_per_K": {"300 K": [-394, -205, -65, null], "600 K": [-486, -290, -119, null], "900 K": [-540, -343, -161, null]}, "seebeck_coefficient_with_scattering_by_density_of_states_microvolt_per_K": {"300 K": [-344, -160, -38, null], "600 K": [-434, -240, -78, null], "900 K": [-485, -289, -112, null]}, "seebeck_coefficient_by_axis_microvolt_per_K": {"best conducting": {"300 K": [-395, -205, -65, null], "600 K": [-486, -291, -120, null], "900 K": [-541, -344, -162, null]}, "second": {"300 K": [-394, -205, -65, null], "600 K": [-486, -290, -119, null], "900 K": [-540, -343, -161, null]}, "third": {"300 K": [-394, -204, -64, null], "600 K": [-485, -290, -118, null], "900 K": [-539, -342, -160, null]}}, "conductivity_over_relaxation_time_1e18_per_ohm_m_s": {"300 K": [0.059, 0.59, 5.4, null], "600 K": [0.056, 0.56, 5.3, null], "900 K": [0.054, 0.53, 5.1, null]}, "conductivity_over_relaxation_time_by_axis_1e18_per_ohm_m_s": {"best conducting": {"300 K": [0.063, 0.63, 5.9, null], "600 K": [0.061, 0.6, 5.7, null], "900 K": [0.058, 0.57, 5.5, null]}, "second": {"300 K": [0.062, 0.61, 5.7, null], "600 K": [0.059, 0.58, 5.5, null], "900 K": [0.056, 0.56, 5.3, null]}, "third": {"300 K": [0.052, 0.52, 4.8, null], "600 K": [0.05, 0.49, 4.6, null], "900 K": [0.047, 0.47, 4.4, null]}}, "fermi_level_above_the_conduction_band_bottom_eV": {"300 K": [-0.05, 0.02, 0.16, null], "600 K": [-0.16, -0.04, 0.14, null], "900 K": [-0.29, -0.11, 0.12, null]}, "conductivity_mass_in_electron_masses": {"300 K": [0.48, 0.48, 0.52, null], "600 K": [0.5, 0.5, 0.53, null], "900 K": [0.53, 0.53, 0.56, null]}, "seebeck_mass_in_electron_masses": {"300 K": [0.46, 0.46, 0.48, null], "600 K": [0.47, 0.47, 0.48, null], "900 K": [0.48, 0.48, 0.49, null]}, "highest_power_factor_over_relaxation_time_1e10_W_per_m_K2_s": {"300 K": 2.8, "600 K": 7.6, "900 K": 13}, "doping_at_that_power_factor_per_cm3": {"300 K": 3e+19, "600 K": 8e+19, "900 K": 1e+20}, "seebeck_coefficient_at_that_power_factor_microvolt_per_K": {"300 K": -133, "600 K": -136, "900 K": -140}, "gap_of_these_bands_eV": 2.9}, "structure": {"cell": {"a": 5.673, "b": 5.7, "c": 8.502, "alpha": 101.64, "beta": 108.89, "gamma": 102.53}, "sites": [["Na", "1a", 0, 0, 0], ["Na", "1g", 0, 0.5, 0.5], ["Na", "2i", 0.1878, 0.4825, 0.9009], ["Na", "2i", 0.1969, 0.0031, 0.4009], ["Na", "2i", 0.3833, 0.5038, 0.3035], ["Te", "2i", 0.4011, 0.9944, 0.7967], ["O", "2i", 0.0659, 0.7771, 0.7603], ["O", "2i", 0.2428, 0.2099, 0.6861], ["O", "2i", 0.2579, 0.7862, 0.1541], ["O", "2i", 0.4096, 0.7752, 0.5979], ["O", "2i", 0.4239, 0.1933, 0.0378]], "relaxed_in": "r²SCAN", "starting_structure": "a measured one from the Crystallography Open Database"}, "ground_state": {"method": "r²SCAN", "program": "dft", "energy_above_hull_meV_per_atom": 0, "magnetic_order": "none"}, "notes_on_the_results": {"notes": ["The bands have a gap of 2.90 eV, against a gap of 2.90 eV without spin–orbit coupling.", "Within 0.3 eV of their bottom, the conduction bands have minima at Γ (one valley).", "A null Seebeck coefficient at one doping is where the Fermi level would lie over 0.5 eV beyond the gap, which wasn't calculated."]}, "run_times": {"this_property": ["r²SCAN+SOC single point with band energies, 3 runs (20 atoms, 48 k-points): from 26 s (bands at 32 k-points) to 43 s (bands at 111 k-points) on 16 vCPUs (AMD EPYC), summing to 1.9 min.", "BoltzTraP2, band interpolation and Boltzmann transport (20 atoms, 13 bands, 202 irreducible k-points): 8 s on 4 vCPUs (AMD EPYC).", "BoltzTraP2, band interpolation and search for valleys (20 atoms, 13 bands, 202 irreducible k-points): 4 s on 4 vCPUs (AMD EPYC).", "Together these used 31 vCPU-minutes."]}}